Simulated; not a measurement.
{"formula": "CaLa2ScSe4", "space_group": "P2/m", "property": "plasma frequency and Fermi velocity", "method": {"name": "r²SCAN+rVV10", "program": "The DFT code and BoltzTraP2 26.3.1", "known_error": "In our tests on 28 metals, its plasma frequencies missed the measured ones by 13% in the median and were mostly too high, most of all in the magnets Fe and FeSn, at 1.7 and 2.6 times the measured."}, "notes": ["BoltzTraP2 interpolated the bands from 5832 irreducible k-points. The sums over the Fermi surface are at 300 K, without spin–orbit coupling. The plasma frequency is Drude's, unscreened. All electrons are taken to have one mean free path λ, which isn't calculated. Correlations that make electrons heavier are left out."], "values": {"plasma_frequency_eV": 3.97, "rms_fermi_velocity_1e5_m_per_s": 5.56, "resistivity_times_mean_free_path_1e-16_ohm_m2": 18.4, "lowest_plasma_frequency_eV": 3.83, "highest_plasma_frequency_eV": 4.06, "resistivity_times_mean_free_path_along_best_axis_1e-16_ohm_m2": 17.9, "resistivity_times_mean_free_path_along_worst_axis_1e-16_ohm_m2": 19.3}, "structure": {"cell": {"a": 7.155, "b": 4.124, "c": 7.253, "beta": 109.06}, "sites": [["Ca", "1a", 0, 0, 0], ["La", "1f", 0, 0.5, 0.5], ["La", "1g", 0.5, 0, 0.5], ["Sc", "1e", 0.5, 0.5, 0], ["Se", "2m", 0.2671, 0, 0.7777], ["Se", "2n", 0.2516, 0.5, 0.2279]], "relaxed_in": "r²SCAN+rVV10", "starting_structure": "a calculated one from the Alexandria database"}, "ground_state": {"method": "r²SCAN+rVV10", "program": "dft", "energy_above_hull_meV_per_atom": 65, "magnetic_order": "none"}, "notes_on_the_results": {"notes": ["The plasma frequency is 4.06 eV along b, 4.02 at 4° from c and 3.83 at 4° from the normal to the bc plane, with a root mean square of 3.97. On their own k-mesh, these sums have 0.49 states per eV and atom at the Fermi level.", "The resistivity times λ is 17.9 × 10⁻¹⁶ Ω m² along b, 18.0 along c and 19.3 normal to the bc plane, with a harmonic mean of 18.4."]}, "run_times": {"this_property": ["r²SCAN+rVV10 single point with band energies, 11 runs (8 atoms, 240 k-points): from 12 s (bands at 113 k-points) to 47 s (bands at 2,124 k-points) on 16 vCPUs (AMD EPYC), summing to 5.0 min.", "BoltzTraP2, band interpolation and Boltzmann transport, 4 runs (8 atoms, 4 bands): from 4 s (113 irreducible k-points) to 26 s (2,124 irreducible k-points) on 4 vCPUs (AMD EPYC), summing to 41 s.", "BoltzTraP2, band interpolation and Boltzmann transport (8 atoms, 4 bands, 5,832 irreducible k-points): 80 s on 32 vCPUs (AMD EPYC).", "Together these used 2.1 vCPU-hours."]}}